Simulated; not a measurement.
{"formula": "YAl2", "space_group": "P6_3/mmc", "property": "plasma frequency and Fermi velocity", "method": {"name": "r²SCAN", "program": "The DFT code and BoltzTraP2 26.3.1", "known_error": "In our tests on 28 metals, its plasma frequencies missed the measured ones by 13% in the median and were mostly too high, most of all in the magnets Fe and FeSn, at 1.7 and 2.6 times the measured."}, "notes": ["BoltzTraP2 interpolated the bands from 648 irreducible k-points. The sums over the Fermi surface are at 300 K, without spin–orbit coupling. The plasma frequency is Drude's, unscreened. All electrons are taken to have one mean free path λ, which isn't calculated. Correlations that make electrons heavier are left out."], "values": {"plasma_frequency_eV": 2.87, "rms_fermi_velocity_1e5_m_per_s": 3.63, "resistivity_times_mean_free_path_1e-16_ohm_m2": 22.8, "lowest_plasma_frequency_eV": 1.99, "highest_plasma_frequency_eV": 3.22, "resistivity_times_mean_free_path_along_best_axis_1e-16_ohm_m2": 18.7, "resistivity_times_mean_free_path_along_worst_axis_1e-16_ohm_m2": 40.8}, "structure": {"cell": {"a": 5.556, "c": 18.123}, "sites": [["Y", "4e", 0, 0, 0.0912], ["Y", "4f", "1/3", "2/3", 0.155], ["Al", "4f", "1/3", "2/3", 0.6269], ["Al", "6g", 0.5, 0, 0], ["Al", "6h", 0.838, 0.676, 0.25]], "relaxed_in": "r²SCAN", "starting_structure": "a calculated one from the Alexandria database"}, "ground_state": {"method": "r²SCAN", "program": "dft", "energy_above_hull_meV_per_atom": 8, "magnetic_order": "none"}, "notes_on_the_results": {"notes": ["The plasma frequency is 3.22 eV in the ab plane and 1.99 along c, with a root mean square of 2.87. On their own k-mesh, these sums have 0.48 states per eV and atom at the Fermi level.", "The resistivity times λ is 18.7 × 10⁻¹⁶ Ω m² in the ab plane and 40.8 along c, with a harmonic mean of 22.8.", "The remaining notes are on the crystal's structure and ground state.", "The crystal lies 8 meV per atom above another structure of this formula, one from the Materials Project in space group Fd-3m."]}, "run_times": {"this_property": ["r²SCAN single point with band energies, 9 runs (24 atoms, 147 k-points): from 8 s (bands at 57 k-points) to 84 s (bands at 320 k-points) on 16 vCPUs, summing to 5.3 min.", "BoltzTraP2, band interpolation and Boltzmann transport, 5 runs (24 atoms, 11 bands): from 3 s (24 irreducible k-points) to 6 s (648 irreducible k-points) on 4 vCPUs (AMD EPYC), summing to 19 s.", "Together these used 87 vCPU-minutes."]}}